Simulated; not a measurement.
{"formula": "MgCd4Te5", "space_group": "R3m", "property": "doping limits", "method": {"name": "r²SCAN+rVV10 supercells of the charged native defects, at one k-point, corrected for their size, and set against HSE06's band edges", "program": "VASP 6.6.1, with our DFT code for the band edges and the permittivity, and pydefect 0.10.1 for the correction", "known_error": "Where two crystals' limits differed by 0.75 eV or more, the one with the lower value had reached the higher measured carrier density in 26 of 26 p-type pairs, mostly against three oxides, and 36 of 47 n-type ones, and in wide gaps the limits can be too hopeful by 0.7 eV or more."}, "notes": ["A limit is the Fermi level at which the first of these native defects costs nothing, and says nothing of whether a dopant dissolves or is shallow.", "The remaining notes are on the crystal's structure and ground state.", "The gap in r²SCAN+rVV10 is typically 20 to 30% too narrow, by our tests.", "With spin–orbit coupling a gap in r²SCAN+rVV10 is usually too narrow, so it needn't be nearer the real one than the gap without."], "caution": "Some of these results are doubtful; see the notes after them.", "values": {"host_band_gap_eV": 1.78, "p_type_limit_above_valence_band_eV": -0.07, "n_type_limit_below_conduction_band_eV": -0.17, "growth_for_these_limits": "the best for each doping"}, "structure": {"cell": {"a": 4.601, "c": 56.287}, "sites": [["Mg", "3a", 0, 0, 0], ["Cd", "3a", 0, 0, 0.1998], ["Cd", "3a", 0, 0, 0.3991], ["Cd", "3a", 0, 0, 0.6001], ["Cd", "3a", 0, 0, 0.7995], ["Te", "3a", 0, 0, 0.1496], ["Te", "3a", 0, 0, 0.3488], ["Te", "3a", 0, 0, 0.5499], ["Te", "3a", 0, 0, 0.7493], ["Te", "3a", 0, 0, 0.9504]], "relaxed_in": "r²SCAN+rVV10", "starting_structure": "a calculated one from the Alexandria database"}, "ground_state": {"method": "r²SCAN+rVV10", "program": "our DFT code", "energy_above_hull_meV_per_atom": 1, "magnetic_order": "none"}, "notes_on_the_results": {"notes": ["The limits are from vacancies of Mg, Cd and Te; interstitial Mg, Cd and Te; the antisites Te on Mg, Te on Cd, Mg on Te and Cd on Te. Of the sites of Cd and Te, only three each were calculated. Net charges are in brackets, with any spin. With its electrons paired, each is taken at its usual charges, or, if it has none, at growing charges of both signs, up to one that is too great for it, and beyond 4 only as far as its ions' full charges lead. Unpaired electrons are tried where one of those states has a level for them. A listed state needn't be the defect's stable one anywhere in the gap, and at a high charge may include carriers that the host traps beside it. The supercell has 70 atoms, and its images lie 12.2 Å apart. There, at one mean-value k-point, away from Γ, VASP relaxed 90 defect structures with PBEsol, and then, with r²SCAN+rVV10, each defect's best at each charge that it held. A relaxation stops, often at its first step in the second functional, once it is predicted to gain under 4 meV more in the first or 8 meV in the second, and that gain is counted. One that runs out of steps may have up to 50 meV left. The size correction (after Kumagai and Oba) uses a static permittivity of 9.6 to 9.8 by axis.", "Aligned by the mean electrostatic potential, HSE06's valence-band top lies 0.23 eV below r²SCAN+rVV10's, and its conduction-band bottom 0.16 eV above r²SCAN+rVV10's, whose gap is 1.39 eV with the supercell's settings. These values leave out spin–orbit coupling, which narrows the ground state's gap by 0.26 eV. The chemical potentials are bounded by the crystal's competing phases, calculated in our DFT code with r²SCAN+rVV10 at 0 K. Any lower form of its own formula is ignored. These energies put the crystal 1 meV per atom above its competing phases of other formulas, which is within the functional's error, so it is taken as level with them, which narrows the chemical potentials' range or fixes them.", "p-type limit: −0.07 eV, counted from the valence-band top into the gap, and so inside the band. Only with the Fermi level there would interstitial Mg (2+) cost nothing. By HSE06's edges that is too near the edge to tell whether p-type doping is hindered. This is with chemical potentials, counted from the elements at 0 K, of −1.97 eV for Mg, −0.95 eV for Cd and −0.09 eV for Te, in equilibrium with solid CdTe from the Materials Project, solid MgTe from the Materials Project and solid MgTe₂ from the Materials Project.", "In that growth, with the Fermi level at the valence-band top, the formation energies, in the order in which the donors would pin it, are 0.15 eV for interstitial Mg (2+), 0.32 eV for interstitial Cd (2+), 0.94 eV for Te on Cd (2+), 1.03 eV for Te on Mg (2+), 1.10 eV for the Te vacancy (2+), 2.62 eV for Mg on Te (4+), 2.91 eV for Mg on Te (3+, spin 1/2), 2.18 eV for Cd on Te (2+), 1.12 eV for Te on Cd (+, spin 1/2), 1.17 eV for Te on Mg (+, spin 1/2), 2.70 eV for Mg on Te (2+), 1.68 eV for interstitial Cd (+, spin 1/2), 2.40 eV for the Te vacancy (+, spin 1/2), 3.11 eV for Cd on Te (+, spin 1/2) and 3.85 eV for Mg on Te (+, spin 1/2). Where a defect costs more at a greater charge, by these energies it never takes that charge with the Fermi level in the gap. Interstitial Mg (2+) has 4 Te at 2.80 Å and 3 Cd at 3.36 Å.", "n-type limit: −0.17 eV, counted from the conduction-band bottom into the gap, and so inside the band. Only with the Fermi level there would the Cd vacancy (2−) cost nothing. By HSE06's edges that is too near the edge to tell whether n-type doping is hindered. This is with chemical potentials, counted from the elements at 0 K, of −1.03 eV for Mg, 0.00 eV for Cd and −1.03 eV for Te, in equilibrium with elemental Cd, solid CdTe from the Materials Project and solid MgTe from the Materials Project.", "In that growth, with the Fermi level at the conduction-band bottom, the formation energies, in the order in which the acceptors would pin it, are 0.35 eV for the Cd vacancy (2−), 0.48 eV for the Mg vacancy (2−), 1.24 eV for the Te vacancy (2−), 3.94 eV for Cd on Te (4−), 2.04 eV for Cd on Te (2−), 3.07 eV for Cd on Te (3−, spin 1/2), 2.49 eV for Mg on Te (2−), 5.22 eV for Mg on Te (4−), 1.38 eV for the Cd vacancy (−, spin 1/2), 4.24 eV for Mg on Te (3−, spin 1/2), 1.54 eV for the Te vacancy (−, spin 1/2), 3.13 eV for interstitial Te (2−), 1.85 eV for Cd on Te (−, spin 1/2), 1.91 eV for the Mg vacancy (−, spin 1/2), 2.39 eV for Mg on Te (−, spin 1/2) and 3.02 eV for interstitial Te (−, spin 1/2). Where a defect costs more at a greater charge, by these energies it never takes that charge with the Fermi level in the gap. Around the Cd vacancy (2−), its 4 nearest Te (at first 2.82 Å away) move about 0.3 Å inwards.", "Te on Mg (4+), Te on Mg (3+), Te on Cd (4+), Te on Cd (3+), Cd on Te (4+) and Cd on Te (3+) are left out, since each doesn't hold that charge here, and takes electrons from the valence band or from distant atoms. Whether a defect holds a charge was tested only in PBEsol or r²SCAN, so a state that is left out might be held with the Fermi level between r²SCAN's band edge and HSE06's. The p-type limit lies beyond r²SCAN's own band edge, so such a state could pin the Fermi level sooner. A hole or an electron in a wide orbital that is made of a band's own states is taken to move with that band's edge from r²SCAN to HSE06. The formation energies above include that change, which is 0.23 eV for the Mg vacancy (−, spin 1/2), 0.33 eV for Mg on Te (4−) and 0.16 eV for Mg on Te (3−, spin 1/2)."]}, "run_times": {"this_property": ["Our DFT code, r²SCAN single point, 2 runs (10 atoms): 10 s (25 k-points) and 19 s (128 k-points) on 4 vCPUs (AMD EPYC).", "Our DFT code, r²SCAN single point with band energies, 3 runs (10 atoms): from 15 s (25 k-points, bands at 7 k-points) to 30 s (64 k-points, bands at 4 k-points) on 4 vCPUs, summing to 71 s.", "Our DFT code, HSE06 single point (10 atoms, 49 k-points): 62 s on 16 vCPUs (AMD EPYC).", "Our DFT code, r²SCAN DFPT Γ-point phonons, permittivity and Born charges with their ground state (10 atoms, 100 k-points, further k-points of its own for the field's response): 2.1 min on 16 vCPUs (AMD EPYC).", "pydefect, finite-size charge corrections, 121 runs: 1 to 3 s each on 4 vCPUs, summing to 4.9 min.", "Its runs, timed or not, include those on the perfect crystal, and any on an element, but not those behind its hull of competing phases."]}}